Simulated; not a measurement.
{"formula": "LiTlMgBr4", "space_group": "P2_1/m", "property": "relaxed structure and formation energy", "method": {"name": "r²SCAN+rVV10", "program": "our DFT code"}, "notes": ["The values with spin–orbit coupling rest on a further run, with no atom moved. All the others leave it out. In our tests on six compounds, our DFT code and VASP differed by 0.01 eV per atom on average in the coupling's effect on the formation energy.", "The hull is built from a list of measured and predicted phases of these elements, in the same method. Most of those were relaxed by a learned potential and then loosely by DFT, which in a few left the potential's cell as it was.", "Without spin–orbit coupling, which lowers free atoms of Tl, Pb, Bi and Po, the cohesive energy is too high.", "A label such as Br1 counts that element's sites, in the structure's order.", "The formation energy is relative to bcc Li, hcp Tl, hcp Mg and solid Br₂.", "Our list of phases has no other structure of this formula, so none was compared.", "Without spin–orbit coupling, the gap in r²SCAN+rVV10 of a halide of Tl or Pb is typically about 10% too narrow.", "With spin–orbit coupling a gap in r²SCAN+rVV10 is usually too narrow, so it needn't be nearer the real one than the gap without."], "values": {"formation_energy_eV_per_atom": -1.428, "energy_above_hull_meV_per_atom": 85, "cohesive_energy_eV_per_atom": 3.1, "band_gap_eV": 4.32, "gap_is_direct": false, "least_direct_gap_eV": 4.53, "density_g_per_cm3": 4.49, "volume_Å3_per_atom": 29.36, "magnetic_order": "none", "formation_energy_with_spin_orbit_eV_per_atom": -1.399, "band_gap_with_spin_orbit_eV": 3.86, "least_direct_gap_with_spin_orbit_eV": 4.1, "dimensions_of_bonding": 3, "is_polar": false, "nearest_neighbours_Å": {"Mg–Br": 2.48, "Li–Br": 2.52, "Tl–Br": 3.31}, "neighbours": {"Li": "4 Br (1 at 2.52 and 3 at 2.56 Å) [LiBr₄, with angles of 93, 99, 107 and 125°]", "Tl": "9 Br at 3.31 to 3.86 Å and 1 Li at 3.71 Å", "Mg": "4 Br (1 at 2.48, 2 at 2.51 and 1 at 2.53 Å) [MgBr₄, with angles of 95, 101, 103 and 126°]", "Br1": "1 Mg at 2.48 Å, 1 Li at 2.52 Å and 1 Tl at 3.31 Å", "Br2": "1 Mg at 2.53 Å, 1 Li at 2.56 Å and 4 Tl (1 at 3.45, 1 at 3.74 and 2 at 3.86 Å)", "Br3": "1 Mg at 2.51 Å, 1 Li at 2.56 Å and 2 Tl at 3.36 and 3.47 Å"}, "shortest_distances_of_other_pairs_Å": {"Li–Mg": 3.24, "Tl–Mg": 3.93}, "lowest_mixture_of_other_formulas": [{"formula": "TlMgBr3", "space_group": "Pnma", "share_of_atoms": 0.714, "formation_energy_eV_per_atom": -1.424, "structure_is_by_analogy": true}, {"formula": "LiBr", "space_group": "Fm-3m", "share_of_atoms": 0.286, "formation_energy_eV_per_atom": -1.736, "structure_is_from": "the Materials Project"}], "energy_above_that_mixture_meV_per_atom": 85}, "structure": {"cell": {"a": 6.544, "b": 7.425, "c": 8.678, "beta": 102.93}, "sites": [["Li", "2e", 0.1937, 0.25, 0.3363], ["Tl", "2e", 0.2947, 0.25, 0.9317], ["Mg", "2e", 0.6999, 0.25, 0.3417], ["Br", "2e", 0.0134, 0.25, 0.5642], ["Br", "2e", 0.871, 0.25, 0.1072], ["Br", "4f", 0.4359, 0.0008, 0.2776]], "relaxed_in": "r²SCAN+rVV10", "before_relaxation": {"source": "a calculated one from the Alexandria database", "space_group": "P2_1/m", "cell": {"a": 6.695, "b": 8.14, "c": 8.878, "beta": 102.76}, "sites": [["Li", "2e", 0.2063, 0.25, 0.3195], ["Tl", "2e", 0.3056, 0.25, 0.9156], ["Mg", "2e", 0.7141, 0.25, 0.3176], ["Br", "2e", 0.0174, 0.25, 0.5401], ["Br", "2e", 0.8905, 0.25, 0.0935], ["Br", "4f", 0.4542, 0.02, 0.2692]]}}, "notes_on_the_results": {"notes": ["DFT reaches this structure both by itself and after a learned potential has taken the relaxation's first steps. No distortion of lower symmetry was looked for, except any that an order of spins or orbitals brings, so the crystal may be unstable against one.", "Through its 4 Br, Li shares a face with 1 Tl, edges with 2 Mg, and corners with 6 Tl. Through its 9 Br, Tl shares faces with 1 Li, 2 Tl and 1 Mg, edges with 2 Tl and 2 Mg, and corners with 6 Li, 4 Tl and 2 Mg. Through its 4 Br, Mg shares a face with 1 Tl, edges with 2 Li and 2 Tl, and corners with 2 Tl.", "No moments survive from a start with parallel spins.", "The band gap is indirect, from a point near k = (0, 0.2, 0.5) to a point near k = (0.5, 0.35, 0). The least direct gap lies at the zone-boundary point k = (0, 0, 0.5). Here k is in the reciprocal axes of the conventional cell."], "on_the_method": {"known_error": "On compounds with a large volume per atom in our tests, it missed measured formation enthalpies by 0.06 eV per atom and volumes by 1.7% on average. Its competing phases and elements may have used any of our builds. Put on one zero, their energies agreed within 0.13 meV per atom in nine of ten, but about one magnetic run in fifty ended in another state."}}, "run_times": {"relaxation_and_ground_state": ["The learned potential PET-MAD, first guess at the structure, which DFT may not use (14 atoms): 13 s on 4 vCPUs (AMD EPYC).", "Our DFT code, r²SCAN+rVV10 single point, 3 runs (14 atoms): from 14 s (18 k-points) to 29 s (24 k-points, spin-polarised) on 4 vCPUs (Intel Xeon), summing to 70 s.", "Our DFT code, r²SCAN+rVV10 relaxation, 4 runs (14 atoms): from 4 s (12 k-points, 6 steps) to 14 s (24 k-points, 8 steps) on 16 vCPUs, summing to 36 s.", "Our DFT code, r²SCAN+rVV10 single point with band energies, 3 runs (14 atoms, 24 k-points): from 4 s (bands at 58 k-points) to 12 s (bands at 86 k-points) on 16 vCPUs, summing to 22 s.", "Our DFT code, r²SCAN+rVV10 single point with band energies (14 atoms, 24 k-points, bands at 10 k-points): 18 s on 4 vCPUs (Intel Xeon).", "Our DFT code, r²SCAN+rVV10+SOC single point with band energies, 2 runs (14 atoms, 18 k-points): 9 s (bands at 16 k-points) and 21 s (with a search for the band edges over many further k-points) on 16 vCPUs (Intel Xeon).", "Together these used 30 vCPU-minutes."]}}